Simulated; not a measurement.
{"formula": "HfNbIr6", "space_group": "P4/mmm", "property": "electric field gradients and quadrupole couplings", "method": {"name": "r²SCAN", "program": "dft", "known_error": "These runs use's own PAW data, which differ from the ground state's."}, "notes": ["The gradients are for atoms at rest. Vzz is the tensor's principal value of largest size. A coupling is the size of eQVzz/h, for the isotope's tabulated quadrupole moment Q (Stone, IAEA, INDC(NDS)-0833, 2021). A site's number counts its element's sites in the structure's order.", "Spin–orbit coupling is left out, which can move the gradients at and beside Hf and Ir. In our tests it moved some heavy elements' by next to nothing, and Bi's in Bi₂Se₃ by over half."], "caution": "Some of these results are doubtful; see the notes after them.", "values": {"sites": {"Hf": {"Vzz_1e21_V_per_m2": null}, "Nb": {"Vzz_1e21_V_per_m2": null}, "Ir1": {"Vzz_1e21_V_per_m2": -2.95, "asymmetry": 0.32, "Vzz_axis": "along c", "isotope": "191Ir", "quadrupole_coupling_size_MHz": 58.1, "highest_NQR_line_MHz": 29.6}, "Ir2": {"Vzz_1e21_V_per_m2": -3.4, "asymmetry": 0.03, "Vzz_axis": "at right angles to c", "isotope": "191Ir", "quadrupole_coupling_size_MHz": 67.1, "highest_NQR_line_MHz": 33.5}}}, "structure": {"cell": {"a": 5.547, "c": 3.915}, "sites": [["Hf", "1a", 0, 0, 0], ["Nb", "1c", 0.5, 0.5, 0], ["Ir", "2f", 0, 0.5, 0], ["Ir", "4k", 0.2544, 0.2544, 0.5]], "relaxed_in": "r²SCAN", "starting_structure": "a calculated one from the Alexandria database"}, "ground_state": {"method": "r²SCAN", "program": "dft", "energy_above_hull_meV_per_atom": 0, "magnetic_order": "none"}, "notes_on_the_results": {"notes": ["In 10²¹ V/m², Vzz comes out as +0.21 (asymmetry 0.00) at Hf and +0.1 (asymmetry 0.00) at Nb. That isn't given as a value, since it changes much with the k-points.", "At Ir1, a coarser mesh of k-points changes the gradient by 8%.", "At Ir2, a coarser mesh of k-points changes the gradient by 5%.", "By Löwdin's projections in the DFT code, Ir1's d orbitals hold 7.90 electrons, and dxy + dx²−y² − (dxz + dyz)/2 − dz² is +0.05, with z along the axis of Vzz; Ir2's d orbitals hold 7.90 electrons, and dxy + dx²−y² − (dxz + dyz)/2 − dz² is +0.05, with z along the axis of Vzz. These counts move charge from anions to cations, so they compare only between sites with like neighbours, and to about 0.03 electron. A positive imbalance makes Vzz more positive, but uneven p orbitals, which aren't counted, often outweigh it.", "The gradient at Ir1 and Ir2 is less sure than the known error says."]}, "run_times": {"this_property": ["r²SCAN single point with electric field gradients (8 atoms, 3,328 k-points): 2.2 min on 4 vCPUs (Intel Xeon).", "r²SCAN single point with electric field gradients on a coarser k-mesh as a check (8 atoms, 1,568 k-points): 54 s on 4 vCPUs (Intel Xeon).", "r²SCAN single point (8 atoms, 784 k-points): 28 s on 4 vCPUs (AMD EPYC).", "Together these used 14 vCPU-minutes."]}}